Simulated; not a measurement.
{"formula": "WF5", "space_group": "C2/c", "property": "effective masses", "method": {"name": "r²SCAN+U+rVV10 without spin–orbit coupling or phonons, as the bare bands' conductivity masses, averaged over each edge's carriers at 300 K", "program": "The DFT code and BoltzTraP2 26.3.1"}, "notes": ["A carrier's mass is the harmonic mean over directions.", "The distance to the next band is the least at one k-point, among the states within 0.1 eV of the edge.", "A density-of-states mass is that of one band with both spins which would hold as many carriers.", "Spin–orbit coupling on its heavy atoms can change the masses markedly.", "The moments are held in their order, which a real crystal may have lost at 300 K. Another order, even of nearly the same energy, can halve or double a heavy mass.", "Values are capped at 50 mₑ. A heavier mass is only rough, and the interpolation's noise can make it far too light.", "These masses can depend strongly on the U, and with the same U two codes differed by a quarter in one of our tests. Real carriers in such a crystal may hop as small polarons, which are left out.", "Coordinates of k are in the reciprocal axes of the conventional cell.", "The remaining notes are on the crystal's structure and ground state.", "The magnetic orders were compared without spin–orbit coupling, which is strong on W, and can change which is lowest.", "r²SCAN+U+rVV10 can choose the wrong magnetic order, or give one to a crystal that really has none.", "A U can give moments to a compound with one d electron that really has none, as it does the metal SrVO₃, and VO₂, whose ions really pair."], "caution": "Some of these results are doubtful; see the notes after them.", "structure": {"cell": {"a": 5.239, "b": 9.047, "c": 7.238, "beta": 107.24}, "sites": [["W", "4c", 0.25, 0.25, 0], ["F", "4e", 0, 0.6734, 0.25], ["F", "8f", 0.0372, 0.1548, 0.4503], ["F", "8f", 0.178, 0.4076, 0.1415]], "relaxed_in": "r²SCAN+U+rVV10 (U = 3 eV on W)", "starting_structure": "a calculated one from the Materials Project"}, "values": {"electron_mass_mₑ": 5.5, "electron_masses_by_direction_mₑ": {"along [101]": 1.9, "along b": "over 50", "at 19° from [10−1]": "over 50"}, "electron_density_of_states_mass_mₑ": 8.3, "effective_density_of_conduction_states_at_300_K_per_cm3": 6e+20, "conduction_bottom_at": "Γ", "distance_to_the_next_conduction_band_of_its_spin_eV": 0.45, "distance_to_the_conduction_bottom_of_the_other_spin_eV": 0.46, "hole_mass_mₑ": 8.0, "hole_masses_by_direction_mₑ": {"at 2° from [101]": 3.7, "at 17° from [10−1]": 12, "along b": 45}, "hole_density_of_states_mass_mₑ": 10, "effective_density_of_valence_states_at_300_K_per_cm3": 8.2e+20, "valence_top_at": "near k = (0.52, 0, 0.19)", "distance_to_the_next_valence_band_of_its_spin_eV": 0.01, "distance_to_the_valence_top_of_the_other_spin_eV": "over 3"}, "ground_state": {"method": "r²SCAN+U+rVV10", "program": "dft", "energy_above_hull_meV_per_atom": 66, "magnetic_order": "ferromagnetic", "kind_of_order_is_decided_in_this_method": false}, "notes_on_the_results": {"notes": ["Electrons, whose edge lies at Γ: 1.87 mₑ along [101], 120 along b and 180 at 19° from [10−1], with a harmonic mean of 5.47. Their density-of-states mass, that of one band with both spins which would hold as many carriers as all their valleys do, is 8.32 mₑ. At the edge's own wavevector, the next band of its spin lies 0.68 eV higher. Among the states within 0.1 eV of the edge, that vertical distance falls to about 0.45 eV. The other spin's edge lies about 0.46 eV higher.", "Holes, whose edge lies at a point near k = (0.52, 0, 0.19): 3.66 mₑ at 2° from [101], 12.4 at 17° from [10−1] and 45.1 along b, with a harmonic mean of 7.97. Their density-of-states mass, that of one band with both spins which would hold as many carriers as all their valleys do, is 10.2 mₑ. At the edge's own wavevector, the next band of its spin lies 0.28 eV lower. Among the states within 0.1 eV of the edge, that vertical distance falls to about 0.01 eV. The other spin's edge lies about 3.17 eV lower.", "The remaining notes are on the crystal's structure and ground state.", "The crystal's relaxation began in space group P2_1/c with 24 atoms in the primitive cell, and ended within 0.03 Å of the higher symmetry of space group C2/c.", "Another structure of this formula, one built by analogy with a form of MoF₅, in space group C2/m, lies 62 meV per atom below the crystal.", "The magnetic order is undecided, since the lowest states are too close to rank with confidence.", "The gap in r²SCAN+U+rVV10 may be too narrow, but a U on Mo or W can also open a gap in a crystal that is really a metal."], "on_the_method": {"known_error": "We have no test on magnets or on bands as narrow as its electrons' and holes', whose masses depend strongly on the functional and the U, and whose real carriers often hop as small polarons."}}, "run_times": {"this_property": ["r²SCAN+U+rVV10 single point with band energies, 6 runs (12 atoms, 245 k-points, spin-polarised): from 13 s (bands at 1 k-point) to 23 s (bands at 309 k-points) on 16 vCPUs (AMD EPYC), summing to 1.8 min.", "BoltzTraP2, band interpolation and Boltzmann transport (12 atoms, 5 bands, 630 irreducible k-points): 10 s on 4 vCPUs (AMD EPYC).", "Together these used 30 vCPU-minutes."]}}